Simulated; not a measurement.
{"formula": "Zr8Pd3Au", "space_group": "P4/mmm", "property": "optical response and colour of a metal", "method": {"name": "r²SCAN", "program": "dft", "known_error": "In our tests on 21 metals, its reflectance near 633 nm missed the measured one by 4 percentage points in the median, but by 19 to 28 in copper, TiN and AuAl₂, and in an earlier test by 38 in VN."}, "notes": ["The spectrum is that of independent particles, without local fields or spin–orbit coupling. The free electrons' damping isn't calculated, but taken as 0.1 eV. The transitions between bands are smeared by 0.1 eV, and their lifetimes, which would smooth peaks and dips, are left out.", "A reflectance is a flat surface's at normal incidence, and the colour is that of its mirror reflection in daylight. They and ε are means over polarisations. The film is free-standing and has that mean ε, and the sunlight is AM1.5G. The sphere is far smaller than the wavelength, and a value for a range is a mean over photon energy. The dip is the lowest clear local minimum from 390 to 750 nm, and its place is only rough.", "The lowest plasmon is taken as the first energy at which ε₁ rises through zero with an ε₂ under 2, or under 5 if that zero is sharp. The strongest peak of energy loss can lie far higher. Over 8 eV ε₁ often grazes zero, so the plasmon can be many eV wide, and another zero could have counted. Its energy hasn't been tested against measurement."], "values": {"unscreened_plasma_energy_of_free_electrons_eV": 3.84, "least_unscreened_plasma_energy_over_polarisations_eV": 2.97, "polarisation_of_plasmon_and_onset": "across c", "lowest_plasmon_eV": 12.74, "interband_onset_eV": null, "reflectance_percent": {"450 nm": 60, "550 nm": 60, "633 nm": 63, "650 nm": 64}, "permittivity_at_633_nm": {"ε1": -6.2, "ε2": 28}, "dip_in_reflectance": {"wavelength_nm": 480, "reflectance_percent": 58}, "interband_ε2": {"0.5 eV": 43, "0.75 eV": 52, "1 eV": 40, "1.25 eV": 28, "1.5 eV": 33, "2 eV": 27, "3 eV": 13, "5 eV": 9.8}, "plasmonic_quality_−ε1/ε2_at_633_nm": 0.22, "colour_CIELAB": {"L*": 82, "a*": 2, "b*": 1, "C*": 2}, "sunlight_absorbed_by_an_opaque_piece_percent": 39, "daylight_through_a_10_nm_film_percent": 18, "width_of_hyperbolic_range_eV": 0.0, "absorption_of_a_small_sphere_in_water_um2_per_um3": {"400 to 700 nm": 14, "700 to 1350 nm": 4.0}, "mean_interband_ε2_from_800_to_2500_nm": 39}, "structure": {"cell": {"a": 3.325, "c": 22.032}, "sites": [["Zr", "2g", 0, 0, 0.1689], ["Zr", "2g", 0, 0, 0.3231], ["Zr", "2h", 0.5, 0.5, 0.0771], ["Zr", "2h", 0.5, 0.5, 0.4164], ["Pd", "1a", 0, 0, 0], ["Pd", "2h", 0.5, 0.5, 0.2466], ["Au", "1b", 0, 0, 0.5]], "relaxed_in": "r²SCAN", "starting_structure": "a guess, made by putting other elements into another crystal's structure, and relaxing or resizing it with learned potentials"}, "ground_state": {"method": "r²SCAN", "program": "dft", "energy_above_hull_meV_per_atom": 2, "magnetic_order": "none"}, "notes_on_the_results": {"notes": ["The free electrons' plasma energy is 3.84 eV (4.2 across c and 3.0 along c). The plasmon is given for light polarised across c, where the crystal conducts best. That polarisation's ε₁ first rises through zero at 0.62 eV, but with an ε₂ of 40 that is too damped to count as a plasmon. The lowest zero that is sharp, or has little loss, is the plasmon at 12.74 eV.", "Up to 8 eV, the mean ε₂ of the transitions between bands has a local peak of 13 at 4.6 eV. For light polarised across c, the ε₂ of the transitions between bands is already over 1 at 0.3 eV, the lowest energy that is looked at, so no onset is given. A clear window, in which it stays under 1 just above the plasmon, is looked for only where the plasmon lies under 5 eV.", "At 633 nm, depending on the polarisation, it reflects 64% across c and 61% along c, a contrast of 3 points.", "Between 0.5 and 5 eV, a small sphere of it in water absorbs with its most prominent peak at 3.62 eV, where its cross-section for each volume is 45 μm² per μm³ and ε is −2.5 + 8.1i for the polarisation that absorbs most. By 5 eV that cross-section has risen further, to 54. The sphere's plasmon needs ε₁ near −3.5 and a small ε₂.", "From 0.67 eV to 1.78 eV, ε₁ is negative for one polarisation and positive for another, and that is the widest of several such stretches. But to count as hyperbolic it has to be larger in size than ε₂ in both, and no such range is 0.05 eV wide. Within that stretch it comes nearest at 1.27 eV, where ε is 10 + 31i across c and −8.4 + 25i along c."]}, "run_times": {"this_property": ["r²SCAN single point with independent-particle optics (12 atoms, 242 k-points, 213 bands, k·p interpolation between the k-points): 3.0 min on 4 vCPUs (AMD EPYC)."]}}